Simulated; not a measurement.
{"formula": "PdGeS3", "space_group": "C2/m", "property": "phonon spectrum", "method": {"name": "harmonic phonons by finite displacements in r²SCAN+rVV10", "program": "The DFT code for the forces and phonopy 4.13 for the interpolation, with our own scripts for the force constants and sums", "known_error": "In our tests of r²SCAN on insulators without moments, the highest optical frequency at Γ, without any longitudinal shift, was typically 1.3% from the measured one (91 crystals) and the entropy at 298 K 1.2% (62), with nine in ten within about 6 and 4%, but one soft polar mode was 30% too low."}, "notes": ["The force constants are from frozen waves at 14 distinct wavevectors, on a superlattice that is at least 13 Å across.", "The LO–TO splitting is from Born charges and ε∞ found by perturbation theory with r²SCAN.", "The sums over the modes are given whether or not the crystal survives to each temperature, and leave out anharmonicity and thermal expansion.", "An instability between the calculated wavevectors could be missed, as could a weak one to a uniform strain.", "The Debye temperature is that of a Debye spectrum with the same mean frequency, and can lie far from the usual one, which rests on the sound waves.", "The dispersion's lines are in the reciprocal axes of the conventional cell, and run from Γ up to the wave that doubles the primitive cell. A point with * is interpolated, which is least sure for the lowest branches, and can make a real mode imaginary. At ζ = 0 the longitudinal modes have their shift for that direction.", "Wavevectors q are in the reciprocal axes of the conventional cell.", "The remaining notes are on the crystal's structure and ground state.", "The gap in r²SCAN+rVV10 is typically 20 to 30% too narrow, by our tests."], "values": {"has_imaginary_modes": false, "highest_frequency_cm-1": 431, "optical_frequencies_at_gamma_cm-1": [51, 54, 59, 71, 88, 99, 109, 134, 137, 147, 155, 281, 288, 290, 291, 307, 309, 336, 337, 352, 366, 367, 373, 379, 406, 420, 429], "frequencies_at_zone_boundary_cm-1": {"q = (0, 0, 1/2)": [20, 30, 33, 37, 56, 60, 74, 83, 99, 124, 131, 133, 134, 155, 283, 287, 290, 291, 305, 309, 337, 339, 351, 363, 368, 374, 379, 420, 425, 425], "q = (1, 0, 0)": [22, 23, 44, 50, 58, 65, 68, 83, 102, 117, 134, 134, 148, 150, 279, 288, 290, 292, 306, 308, 336, 337, 351, 361, 369, 371, 382, 416, 418, 431], "q = (1, 0, 1/2)": [25, 26, 47, 50, 59, 60, 72, 88, 98, 119, 130, 134, 141, 156, 280, 287, 291, 291, 307, 307, 336, 339, 350, 364, 368, 370, 383, 411, 422, 431], "q = (1/2, 1/2, 0)": [71, 97, 101, 112, 112, 118, 127, 132, 137, 164, 179, 182, 189, 195, 251, 267, 290, 296, 321, 329, 338, 342, 346, 361, 370, 372, 373, 392, 397, 405], "q = (1/2, 1/2, 1/2)": [73, 96, 99, 101, 108, 129, 132, 135, 140, 158, 180, 182, 188, 196, 250, 267, 292, 297, 322, 331, 339, 342, 344, 362, 370, 372, 373, 391, 398, 405]}, "dispersion_cm-1": {"(ζ, 0, 0)": {"ζ = 0": [0, 0, 0, 51, 54, 59, 71, 88, 99, 109, 134, 137, 149, 155, 281, 288, 289, 291, 308, 309, 336, 337, 352, 366, 367, 373, 379, 407, 428, 429], "ζ = 1/2": [15, 16, 32, 49, 58, 61, 69, 85, 101, 113, 135, 135, 149, 152, 280, 288, 290, 292, 307, 308, 336, 337, 352, 362, 370, 371, 381, 410, 424, 430], "ζ = 1": [22, 23, 44, 50, 58, 65, 68, 83, 102, 117, 134, 134, 148, 150, 279, 288, 290, 292, 306, 308, 336, 337, 351, 361, 369, 371, 382, 416, 418, 431]}, "(0, ζ, 0)": {"ζ = 0": [0, 0, 0, 51, 54, 59, 71, 88, 99, 109, 134, 137, 147, 155, 281, 288, 289, 291, 307, 309, 337, 350, 352, 366, 373, 379, 386, 406, 420, 429], "ζ = 1/2": [71, 97, 100, 112, 113, 118, 127, 132, 137, 164, 179, 182, 189, 195, 251, 267, 290, 296, 321, 329, 340, 340, 346, 361, 370, 372, 373, 392, 397, 405], "ζ = 1": [22, 23, 44, 50, 58, 65, 68, 83, 102, 117, 134, 134, 148, 150, 279, 288, 290, 292, 306, 308, 336, 337, 351, 361, 369, 371, 382, 416, 418, 431]}, "(0, 0, ζ)": {"ζ = 0": [0, 0, 0, 51, 54, 59, 71, 88, 99, 109, 134, 139, 147, 155, 281, 288, 289, 291, 307, 309, 336, 337, 354, 366, 367, 373, 379, 419, 421, 429], "ζ = 1/4*": [10, 20, 24, 44, 55, 59, 73, 85, 99, 115, 132, 137, 142, 155, 282, 288, 290, 291, 306, 309, 336, 338, 352, 364, 368, 374, 379, 420, 422, 428], "ζ = 1/2": [20, 30, 33, 37, 56, 60, 74, 83, 99, 124, 131, 133, 134, 155, 283, 287, 290, 291, 305, 309, 337, 339, 351, 363, 368, 374, 379, 420, 425, 425]}}, "density_of_states": {"bin_width_cm-1": 25, "percent_of_modes": [1, 3, 7, 7, 10, 11, 5, 4, 0, 0, 3, 11, 6, 10, 8, 10, 5, 1]}, "mean_frequency_cm-1": 236, "mean_frequency_by_element_cm-1": {"Pd": 152, "Ge": 206, "S": 274}, "debye_temperature_of_the_mean_frequency_K": 453, "widest_gap_cm-1": 54, "branch_groups": [{"branches": 14, "range_cm-1": [0, 196], "kinetic_energy_percent": {"S": 38, "Pd": 33, "Ge": 28}}, {"branches": 16, "range_cm-1": [250, 431], "kinetic_energy_percent": {"S": 79, "Ge": 13}}], "zero_point_energy_meV_per_atom": 43.9, "vibrational_free_energy_meV_per_atom": {"50 K": 43, "100 K": 40, "200 K": 25, "298 K": 1, "600 K": -115, "1000 K": -326}, "vibrational_entropy_J_per_K_mol_atoms": {"50 K": 3.1, "100 K": 9.0, "200 K": 19.8, "298 K": 28.0, "600 K": 44.3, "1000 K": 56.7}, "isochoric_heat_capacity_J_per_K_mol_atoms": {"50 K": 5.5, "100 K": 11.7, "200 K": 19.1, "298 K": 21.9, "600 K": 24.1, "1000 K": 24.6}, "isochoric_specific_heat_at_298_K_J_per_g_K": 0.398, "mean_on_site_force_constant_N_per_m": {"Pd": 200, "Ge": 253, "S": 166}, "rms_displacement_along_one_axis_at_298_K_Å": {"Pd": 0.106, "Ge": 0.109, "S": 0.116}, "rms_displacement_along_one_axis_at_0_K_Å": {"Pd": 0.04, "Ge": 0.043, "S": 0.053}, "rms_displacement_by_axis_at_298_K_Å": {"Pd": {"a": 0.12, "b": 0.085, "c": 0.112}, "Ge": {"a": 0.129, "b": 0.085, "c": 0.113}, "S": {"a": 0.139, "b": 0.094, "c": 0.118}}}, "structure": {"cell": {"a": 14.185, "b": 3.462, "c": 9.102, "beta": 106.76}, "sites": [["Pd", "4i", 0.1137, 0, 0.4724], ["Ge", "4i", 0.4145, 0, 0.1917], ["S", "4i", 0.1289, 0, 0.9679], ["S", "4i", 0.3227, 0, 0.3543], ["S", "4i", 0.4221, 0, 0.7073]], "relaxed_in": "r²SCAN+rVV10", "starting_structure": "a calculated one from the Materials Project"}, "ground_state": {"method": "r²SCAN+rVV10", "program": "dft", "energy_above_hull_meV_per_atom": 0, "magnetic_order": "none"}, "notes_on_the_results": {"notes": ["The optical frequencies at Γ are without the shift of the longitudinal modes, which takes none above the highest.", "The zone's boundary is listed only where a wave doubles the cell. The softest mode there has 52% of its kinetic energy on S, 38% on Ge and 10% on Pd, and moves the atoms mostly along a. S moves furthest."]}, "run_times": {"this_property": ["r²SCAN+rVV10 single point, 179 runs: from 7 s (10 atoms, 192 k-points) to 75 s (40 atoms, 48 k-points) on 16 vCPUs, summing to 98 min.", "r²SCAN DFPT permittivity and Born charges with their ground state (10 atoms, 81 k-points, 192-point k-mesh for the density and further k-points of its own for the field's response): 35 s on 16 vCPUs (AMD EPYC).", "phonopy, phonon spectrum and thermal properties from given force constants (10 atoms): 4 s on 4 vCPUs (AMD EPYC).", "phonopy, phonon density of states from given force constants (10 atoms): 3 s on 4 vCPUs (AMD EPYC).", "phonopy, phonon dispersion from given force constants (10 atoms): 2 s on 4 vCPUs (AMD EPYC).", "Together these used 26 vCPU-hours."]}}